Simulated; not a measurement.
{"formula": "C8H9NO4S", "space_group": "P-1", "property": "relaxed structure and formation energy", "method": {"name": "r²SCAN+rVV10", "program": "dft", "known_error": "On molecular and organic crystals with hydrogen in our tests, none with a Hubbard U, it put 14 formation energies 0.1 eV per atom below their measured enthalpies, and made volumes 5% too small, on average. Its competing phases and elements may have used any of our builds. Put on one zero, their energies agreed within 0.13 meV per atom in nine of ten, but about one magnetic run in fifty ended in another state."}, "notes": ["The hull is built from a list of measured and predicted phases of these elements, in the same method. Most of those were relaxed by a learned potential and then loosely by DFT, which in a few left the potential's cell as it was.", "The formation energy leaves out zero-point energy, which matters with so much hydrogen, and in our tests those of compounds rich in N–H bonds lay 0.06 to 0.19 eV per atom below their measured enthalpies.", "The cohesive energy is relative to free atoms, and not to free molecules.", "An organic compound can lie far above the hull and still keep, since its bonds change only over high barriers.", "The groups are judged by their atoms' distances, and leave out bonds to metals.", "A label such as C1 counts that element's sites, in the structure's order.", "The formation energy is relative to graphite, H₂ molecules, O₂ molecules, N₂ molecules and orthorhombic S₈.", "Our list of phases has no other structure of this formula, so none was compared.", "In a crystal of molecules, the gap in r²SCAN+rVV10 was typically 35 to 45% narrower than by G₀W₀ in our tests."], "structure": {"cell": {"a": 5.046, "b": 8.666, "c": 10.516, "alpha": 77.06, "beta": 88.08, "gamma": 91.52}, "sites": [["C", "2i", 0.0277, 0.3957, 0.1805], ["C", "2i", 0.1125, 0.3094, 0.7735], ["C", "2i", 0.1083, 0.68, 0.1424], ["C", "2i", 0.1915, 0.5921, 0.7388], ["C", "2i", 0.1739, 0.5311, 0.1217], ["C", "2i", 0.1816, 0.2129, 0.4878], ["C", "2i", 0.261, 0.4471, 0.7156], ["C", "2i", 0.2719, 0.8197, 0.0776], ["H", "2i", -0.0168, 0.1586, 0.4962], ["H", "2i", 0.0809, 0.2818, 0.1627], ["H", "2i", 0.0421, 0.0737, 0.792], ["H", "2i", 0.1711, 0.34, 0.4803], ["H", "2i", 0.3091, 0.6973, 0.6937], ["H", "2i", 0.2956, 0.1885, 0.4051], ["H", "2i", 0.3428, 0.5245, 0.0576], ["H", "2i", 0.4349, 0.4393, 0.6547], ["H", "2i", 0.4298, 0.1068, 0.0376], ["O", "2i", 0.2361, 0.9551, 0.095], ["O", "2i", 0.3432, 0.9591, 0.6467], ["O", "2i", 0.3906, 0.7894, 0.3812], ["O", "2i", 0.4625, 0.7925, -0.002], ["N", "2i", 0.1804, 0.1617, 0.7533], ["S", "2i", 0.3552, 0.129, 0.6274]], "relaxed_in": "r²SCAN+rVV10", "before_relaxation": {"source": "a measured one from the Crystallography Open Database", "space_group": "P-1", "cell": {"a": 5.2, "b": 8.612, "c": 11.231, "alpha": 72.67, "beta": 84.16, "gamma": 86.85}, "sites": [["C", "2i", 0.0438, 0.3919, 0.1784], ["C", "2i", 0.1057, 0.3152, 0.7753], ["C", "2i", 0.113, 0.6764, 0.1428], ["C", "2i", 0.1721, 0.598, 0.7423], ["C", "2i", 0.1818, 0.5284, 0.1222], ["C", "2i", 0.1928, 0.2278, 0.5037], ["C", "2i", 0.2444, 0.4544, 0.7191], ["C", "2i", 0.2712, 0.8198, 0.0788], ["H", "2i", 0.025, 0.1814, 0.5158], ["H", "2i", 0.0945, 0.2937, 0.1635], ["H", "2i", 0.1232, 0.0803, 0.8101], ["H", "2i", 0.174, 0.3427, 0.4921], ["H", "2i", 0.2695, 0.6899, 0.7041], ["H", "2i", 0.287, 0.209, 0.431], ["H", "2i", 0.3272, 0.5219, 0.0682], ["H", "2i", 0.3898, 0.4502, 0.6645], ["H", "2i", 0.453, 0.132, 0.02], ["O", "2i", 0.2317, 0.9547, 0.0933], ["O", "2i", 0.3714, 0.9675, 0.657], ["O", "2i", 0.4062, 0.778, 0.3819], ["O", "2i", 0.4632, 0.7901, 0.0027], ["N", "2i", 0.1795, 0.1663, 0.7539], ["S", "2i", 0.3604, 0.1376, 0.6345]]}}, "values": {"formation_energy_eV_per_atom": -0.391, "energy_above_hull_meV_per_atom": 206, "cohesive_energy_eV_per_atom": 4.82, "band_gap_eV": 3.02, "gap_is_direct": false, "least_direct_gap_eV": 3.14, "density_g_per_cm3": 1.6, "volume_Å3_per_atom": 9.73, "magnetic_order": "none", "covalent_groups_of_non_metals_per_formula_unit": {"C8H9NO4S": 1}, "dimensions_of_bonding": 0, "is_polar": false, "nearest_neighbours_Å": {"H–O": 1.01, "H–N": 1.02, "C–H": 1.08, "C–O": 1.24, "C–C": 1.38, "C–N": 1.39, "O–S": 1.44}, "neighbours": {"C1, C4, C5 and C7": "1 H at 1.08 Å and 2 C at 1.38 to 1.40 Å (C–C–C 119 to 122°)", "C2": "1 N at 1.39 Å and 2 C at 1.40 and 1.42 Å", "C3": "3 C (1 at 1.40, 1 at 1.42 and 1 at 1.47 Å)", "C6": "3 H at 1.09 Å and 1 S at 1.76 Å", "C8": "2 O at 1.24 and 1.31 Å (121° apart) and 1 C at 1.47 Å", "H1, H2, H4, H5, H6, H7 and H8": "1 C at 1.08 to 1.09 Å", "H3": "1 N at 1.02 Å, facing 1 O at 1.78 Å (N–H···O 138°)", "H9": "1 O at 1.01 Å, facing 1 O at 1.61 Å (O–H···O 175°)", "O1": "1 C at 1.24 Å", "O2 and O3": "1 S at 1.44 Å", "O4": "1 H at 1.01 Å and 1 C at 1.31 Å", "N": "1 H at 1.02 Å, 1 C at 1.39 Å and 1 S at 1.65 Å (C–N–S 126°)", "S": "2 O at 1.44 Å (119° apart), 1 N at 1.65 Å and 1 C at 1.76 Å"}, "lowest_mixture_of_other_formulas": [{"formula": "C", "share_of_atoms": 0.348}, {"formula": "H2O", "space_group": "R-3", "share_of_atoms": 0.326, "formation_energy_eV_per_atom": -1.067, "structure_is_from": "the Materials Project"}, {"formula": "(NH4)2SO4", "space_group": "Pna2_1", "share_of_atoms": 0.245, "formation_energy_eV_per_atom": -0.92, "structure_is_from": "the Materials Project"}, {"formula": "(NH4)2S5", "space_group": "P2_1/c", "share_of_atoms": 0.082, "formation_energy_eV_per_atom": -0.3, "structure_is_from": "the Materials Project"}], "energy_above_that_mixture_meV_per_atom": 206}, "measured": ["The calculation began from the structure of COD 2223303 (Shafiq et al., Acta Crystallographica E, 2009, doi:10.1107/S1600536809036113).", "Measured: volume 10.38 Å³/atom (296 K, diffraction)."], "notes_on_the_results": {"notes": ["DFT reaches this structure both by itself and after a learned potential has taken the relaxation's first steps. No distortion of lower symmetry was looked for, except any that an order of spins or orbitals brings, so the crystal may be unstable against one.", "Its volume ends 6% smaller and its cell's c ends 6% shorter than in the measured structure from which it began. The calculation leaves out thermal and zero-point expansion.", "The strongest bonds, judged by their lengths, form separate C₈H₉O₄NS groups, and the shortest contact between those is H–O at 1.61 Å. Between atoms other than H it is O–O at 2.61 Å.", "No moments survive from a start with parallel spins.", "The band gap is indirect, from the zone-boundary point k = (0.5, −0.5, 0) to the zone-boundary point k = (0, 0, 0.5). The least direct gap lies at Γ. Here k is in the reciprocal axes of the conventional cell."]}, "run_times": {"relaxation_and_ground_state": ["The learned potential PET-MAD, first guess at the structure, which DFT may not use (46 atoms): 51 s on 4 vCPUs (AMD EPYC).", "r²SCAN+rVV10 single point, 2 runs (46 atoms, 24 k-points, spin-polarised): 10 to 11 s each on 16 vCPUs (AMD EPYC).", "r²SCAN+rVV10 relaxation, 5 runs (46 atoms): from 9 s (24 k-points, 2 steps) to 31 s (24 k-points, 15 steps) on 16 vCPUs (AMD EPYC), summing to 89 s.", "r²SCAN+rVV10 single point with band energies, 2 runs (46 atoms, 24 k-points): 17 s (bands at 59 k-points) and 27 s (bands at 109 k-points) on 16 vCPUs (AMD EPYC).", "Together these used 44 vCPU-minutes."]}}